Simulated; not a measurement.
{"series": "Wet etching of Si(SiH₃)(OH)₂–SiH₃, with 1 further water molecule", "what_changes": "the etchant", "about": "These values are gathered from the members' own records, and the series may have further members that aren't given here. A pair of members is compared in the methods that have both. The methods disagree on it if two put it in opposite orders, each by more than any stated margin, and it's otherwise too close to tell if one is within that margin. Signs are counted likewise. A percentage is null where the mean size is within the margin. Agreement between methods doesn't show that they're right.", "quantities": [{"quantity": "the free-energy barrier at 25 °C, in kJ/mol, as the largest rise from the separate reactants, their complex or an intermediate", "methods_and_checks": ["Each cluster is a free molecule, whose name gives the bond that breaks after a dash, or as atoms 1 and 2 of its SMILES, and one step's rate isn't a film's etch rate. The functionals' values are def2-TZVPD single points by PySCF 2.15.1, in SMD water unless another continuum is named, on B3LYP-D4's structures, which a learned potential proposed, and with B3LYP-D4's vibrations. Any CCSD(T) is Psi4 1.11's DLPNO, with MP2's correction to the basis limit and ωB97M-V's solvation. The separate reactants are the cluster alone, and the etchant with its waters, each at 1 mol/L but for water, which is pure. Every method's barrier is along the path whose top is the lowest found by ωB97M-V, though it may start from a minimum beside that path, and every method's highest free energy is on that same path, which needn't be the lowest by the other methods. These calculations missed their check against measurements. ωB97M-V's barriers are 13 kJ/mol (17%) off on average for molecules in water, and order 49 of 53 clearly different pairs rightly, but its differences are about as far off as the measured ones are large. Against films' etch rates it's 27 kJ/mol (30%) off for Si, Ge and their compounds, and 44 (54%) too low for metals' oxides. It orders only 24 of 35 clear pairs of films rightly, and wrongly makes nitride faster than silica in dilute HF, and Ge slower than Si in H₂O₂.", {"for": ["OH⁻", "F⁻", "HF₂⁻", "HO₂⁻, as an oxidant"], "about": "The continuum alone hydrates a small ion too weakly, so with few waters the separate reactants lie too high, by tens of kJ/mol where there are none, and the levels above them are too low. The barrier can still be much higher, with so little water to carry a proton or hydrate the group that leaves."}, {"for": ["OH⁻"], "about": "Water's own path also runs in such a bath, so a barrier above water's doesn't mean that this etchant slows the step."}, {"for": ["H₂O₂, as an oxidant", "HO₂⁻, as an oxidant"], "about": "In our oxidations by peroxides, ωB97M-V is on average 14 kJ/mol (about 12% of the barrier) above CCSD(T) at 100 highest saddles whose O–O is over 1.7 Å, by up to 49, but on average level with it at 292 shorter ones. So a barrier with a long O–O is probably too high, and its choice between two mechanisms with unlike O–O lengths is unreliable."}, {"for": ["H₂O₂, as an oxidant", "HO₂⁻, as an oxidant"], "about": "The products' complex is the lowest oxidised form that was found, which may lie further steps beyond the last saddle."}], "members": [{"member": "water", "note": "Associative.", "ωB97M-V": 111.6, "PBE0-D3(BJ)": 110.9, "r²SCAN-D4": 106.7, "LC-ωPBE-D3(BJ)": 125.6, "CCSD(T)": 126.3, "ωB97M-V in C-PCM": 115.9}, {"member": "OH⁻", "note": "Associative.", "ωB97M-V": 42.4, "PBE0-D3(BJ)": 46.9, "r²SCAN-D4": 43.6, "LC-ωPBE-D3(BJ)": 41.9, "CCSD(T)": 50.1, "ωB97M-V in C-PCM": 39.5}, {"member": "HF", "note": "Associative.", "ωB97M-V": 88.6, "PBE0-D3(BJ)": 93.6, "r²SCAN-D4": 85.2, "LC-ωPBE-D3(BJ)": 108.0, "CCSD(T)": 101.5, "ωB97M-V in C-PCM": 102.6}, {"member": "F⁻", "note": "Associative.", "ωB97M-V": 15.7, "PBE0-D3(BJ)": 28.4, "r²SCAN-D4": 24.3, "LC-ωPBE-D3(BJ)": 27.0, "CCSD(T)": 21.6, "ωB97M-V in C-PCM": 18.4}, {"member": "HF₂⁻", "note": "Associative. Its record lists a doubt.", "ωB97M-V": 51.7, "PBE0-D3(BJ)": 58.5, "r²SCAN-D4": 54.8, "LC-ωPBE-D3(BJ)": 77.1, "CCSD(T)": 57.2, "ωB97M-V in C-PCM": 47.8}, {"member": "H₂O₂, as an oxidant", "note": "Oxidation in several steps.", "ωB97M-V": 105.6, "PBE0-D3(BJ)": 106.3, "LC-ωPBE-D3(BJ)": 112.3, "ωB97M-V in C-PCM": 109.4}, {"member": "HO₂⁻, as an oxidant", "note": "Oxidation in several steps. Its record lists a doubt.", "ωB97M-V": 22.6, "LC-ωPBE-D3(BJ)": 38.7, "CCSD(T)": 29.4, "ωB97M-V in C-PCM": 20.1}]}, {"quantity": "the path's highest free energy above the separate reactants at 25 °C, in kJ/mol", "methods_and_checks": ["Each cluster is a free molecule, whose name gives the bond that breaks after a dash, or as atoms 1 and 2 of its SMILES, and one step's rate isn't a film's etch rate. The functionals' values are def2-TZVPD single points by PySCF 2.15.1, in SMD water unless another continuum is named, on B3LYP-D4's structures, which a learned potential proposed, and with B3LYP-D4's vibrations. Any CCSD(T) is Psi4 1.11's DLPNO, with MP2's correction to the basis limit and ωB97M-V's solvation. The separate reactants are the cluster alone, and the etchant with its waters, each at 1 mol/L but for water, which is pure. Every method's barrier is along the path whose top is the lowest found by ωB97M-V, though it may start from a minimum beside that path, and every method's highest free energy is on that same path, which needn't be the lowest by the other methods. These calculations missed their check against measurements. ωB97M-V's barriers are 13 kJ/mol (17%) off on average for molecules in water, and order 49 of 53 clearly different pairs rightly, but its differences are about as far off as the measured ones are large. Against films' etch rates it's 27 kJ/mol (30%) off for Si, Ge and their compounds, and 44 (54%) too low for metals' oxides. It orders only 24 of 35 clear pairs of films rightly, and wrongly makes nitride faster than silica in dilute HF, and Ge slower than Si in H₂O₂.", {"for": ["OH⁻", "F⁻", "HF₂⁻", "HO₂⁻, as an oxidant"], "about": "The continuum alone hydrates a small ion too weakly, so with few waters the separate reactants lie too high, by tens of kJ/mol where there are none, and the levels above them are too low. The barrier can still be much higher, with so little water to carry a proton or hydrate the group that leaves."}, {"for": ["OH⁻"], "about": "Water's own path also runs in such a bath, so a barrier above water's doesn't mean that this etchant slows the step."}, {"for": ["H₂O₂, as an oxidant", "HO₂⁻, as an oxidant"], "about": "In our oxidations by peroxides, ωB97M-V is on average 14 kJ/mol (about 12% of the barrier) above CCSD(T) at 100 highest saddles whose O–O is over 1.7 Å, by up to 49, but on average level with it at 292 shorter ones. So a barrier with a long O–O is probably too high, and its choice between two mechanisms with unlike O–O lengths is unreliable."}, {"for": ["H₂O₂, as an oxidant", "HO₂⁻, as an oxidant"], "about": "The products' complex is the lowest oxidised form that was found, which may lie further steps beyond the last saddle."}], "members": [{"member": "water", "ωB97M-V": 111.6, "PBE0-D3(BJ)": 110.9, "r²SCAN-D4": 106.7, "LC-ωPBE-D3(BJ)": 125.6, "CCSD(T)": 126.3, "ωB97M-V in C-PCM": 115.9}, {"member": "OH⁻", "ωB97M-V": 13.7, "PBE0-D3(BJ)": 14.6, "r²SCAN-D4": 6.2, "LC-ωPBE-D3(BJ)": 18.7, "CCSD(T)": 20.2, "ωB97M-V in C-PCM": -2.9}, {"member": "HF", "ωB97M-V": 88.6, "PBE0-D3(BJ)": 93.6, "r²SCAN-D4": 85.2, "LC-ωPBE-D3(BJ)": 108.0, "CCSD(T)": 101.5, "ωB97M-V in C-PCM": 102.6}, {"member": "F⁻", "ωB97M-V": 2.2, "PBE0-D3(BJ)": 10.6, "r²SCAN-D4": 0.3, "LC-ωPBE-D3(BJ)": 17.1, "CCSD(T)": 8.6, "ωB97M-V in C-PCM": 1.0}, {"member": "HF₂⁻", "ωB97M-V": 51.7, "PBE0-D3(BJ)": 58.5, "r²SCAN-D4": 53.1, "LC-ωPBE-D3(BJ)": 77.1, "CCSD(T)": 57.2, "ωB97M-V in C-PCM": 47.8}, {"member": "H₂O₂, as an oxidant", "ωB97M-V": 105.6, "PBE0-D3(BJ)": 106.3, "LC-ωPBE-D3(BJ)": 112.3, "ωB97M-V in C-PCM": 109.4}, {"member": "HO₂⁻, as an oxidant", "ωB97M-V": 12.1, "LC-ωPBE-D3(BJ)": 32.0, "CCSD(T)": 15.8, "ωB97M-V in C-PCM": -1.6}]}, {"quantity": "the free energy of the whole reaction with the neutral reagent, between separate molecules with no explicit water at 25 °C, in kJ/mol", "methods_and_checks": ["Each cluster is a free molecule, whose name gives the bond that breaks after a dash, or as atoms 1 and 2 of its SMILES, and one step's rate isn't a film's etch rate. The functionals' values are def2-TZVPD single points by PySCF 2.15.1, in SMD water unless another continuum is named, on B3LYP-D4's structures, which a learned potential proposed, and with B3LYP-D4's vibrations. Any CCSD(T) is Psi4 1.11's DLPNO, with MP2's correction to the basis limit and ωB97M-V's solvation. The separate reactants are the cluster alone, and the etchant with its waters, each at 1 mol/L but for water, which is pure.", "Against eight measured equilibria, ωB97M-V's net reactions are 28 kJ/mol (109%) too favourable for the four in which HF replaces a borate's OH, and 6 (47%) off on average for the rest.", {"for": ["HF"], "about": "Against the NBS tables (Wagman et al., J. Phys. Chem. Ref. Data 11, Suppl. 2, 1982), ωB97M-V in SMD hydrates a lone HF 14 kJ/mol (43%) too weakly, and a water 4 kJ/mol (16%) too strongly, which by itself makes the side with HF too high."}], "members": [{"member": "water", "ωB97M-V": -127.6, "PBE0-D3(BJ)": -106.6, "r²SCAN-D4": -122.2, "LC-ωPBE-D3(BJ)": -113.1, "CCSD(T)": -122.5, "ωB97M-V in C-PCM": -131.7}, {"member": "HF", "ωB97M-V": -163.4, "PBE0-D3(BJ)": -140.1, "r²SCAN-D4": -158.7, "LC-ωPBE-D3(BJ)": -147.7, "CCSD(T)": -158.3, "ωB97M-V in C-PCM": -165.0}, {"member": "H₂O₂, as an oxidant", "ωB97M-V": -546.1, "PBE0-D3(BJ)": -519.1, "r²SCAN-D4": -534.9, "LC-ωPBE-D3(BJ)": -534.3, "CCSD(T)": -556.0, "ωB97M-V in C-PCM": -548.6}], "agreement": {"margin": 4.0, "all methods": {"on_each_member's_sign": {"agree": 3, "disagree": 0}, "on_each_pair's_order": {"agree": 3, "disagree": 0}}, "PBE0-D3(BJ) against ωB97M-V": {"on_each_member's_sign": {"agree": 3, "disagree": 0}, "on_each_pair's_order": {"agree": 3, "disagree": 0}, "mean_difference": 23.8, "mean_absolute_difference_as_percent_of_the_mean_size": 8.5, "mean_absolute_difference_in_changes_between_members_as_percent_of_their_mean_size": 1.4}, "r²SCAN-D4 against ωB97M-V": {"on_each_member's_sign": {"agree": 3, "disagree": 0}, "on_each_pair's_order": {"agree": 3, "disagree": 0}, "mean_difference": 7.1, "mean_absolute_difference_as_percent_of_the_mean_size": 2.5, "mean_absolute_difference_in_changes_between_members_as_percent_of_their_mean_size": 1.6}, "LC-ωPBE-D3(BJ) against ωB97M-V": {"on_each_member's_sign": {"agree": 3, "disagree": 0}, "on_each_pair's_order": {"agree": 3, "disagree": 0}, "mean_difference": 14.0, "mean_absolute_difference_as_percent_of_the_mean_size": 5.0, "mean_absolute_difference_in_changes_between_members_as_percent_of_their_mean_size": 0.9}, "CCSD(T) against ωB97M-V": {"on_each_member's_sign": {"agree": 3, "disagree": 0}, "on_each_pair's_order": {"agree": 3, "disagree": 0}, "mean_difference": 0.1, "mean_absolute_difference_as_percent_of_the_mean_size": 2.4, "mean_absolute_difference_in_changes_between_members_as_percent_of_their_mean_size": 3.6}, "ωB97M-V in C-PCM against ωB97M-V": {"on_each_member's_sign": {"agree": 3, "disagree": 0}, "on_each_pair's_order": {"agree": 3, "disagree": 0}, "mean_difference": -2.73, "mean_absolute_difference_as_percent_of_the_mean_size": 1.0, "mean_absolute_difference_in_changes_between_members_as_percent_of_their_mean_size": 0.6}}}]}